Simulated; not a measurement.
{"formula": "C12H16Cl4N2O6Pd", "space_group": "P-1", "property": "refractive index and optical absorption", "method": {"name": "r²SCAN+rVV10 by independent particles, moved to HSE06's gap, without excitons, local fields, phonons or spin–orbit coupling", "program": "dft", "known_error": "In our tests on three crystals of molecules or rare-gas atoms the refractive index was 6 to 9% too high, partly because their relaxed cells are denser than the measured ones."}, "notes": ["If this gap lies between the filled and the empty d levels of Pd, excitations within that shell can absorb light far below it.", "The onsets rest on HSE06's gap, which is too narrow in such crystals, and leave out excitons, which lower a real edge and so take back much of that error, or reverse it. In our two tests, that gap lay 0.3 and 0.4 eV above the measured edge of absorption.", "Coordinates of k are in the reciprocal axes of the conventional cell."], "caution": "Some of these results are doubtful; see the notes after them.", "structure": {"cell": {"a": 6.945, "b": 8.378, "c": 8.64, "alpha": 85.4, "beta": 71.99, "gamma": 67.14}, "sites": [["N", "2i", 0.4534, 0.1721, 0.7878], ["H", "2i", 0.0432, 0.5503, 0.7945], ["H", "2i", 0.1753, 0.0462, 0.6041], ["H", "2i", 0.3181, 0.7248, 0.712], ["H", "2i", 0.3456, 0.6875, 0.5298], ["H", "2i", 0.383, 0.4136, 0.8831], ["H", "2i", 0.3525, 0.4085, 0.3757], ["H", "2i", 0.4076, 0.8812, 0.1752], ["H", "2i", 0.4849, 0.0689, 0.3025], ["Pd", "1a", 0, 0, 0], ["C", "2i", 0.0888, 0.3068, 0.6903], ["C", "2i", 0.1138, 0.6227, 0.3616], ["C", "2i", 0.1439, 0.4133, 0.7698], ["C", "2i", 0.2191, 0.1308, 0.6627], ["C", "2i", 0.3292, 0.3414, 0.819], ["C", "2i", 0.4046, 0.0658, 0.713], ["O", "2i", 0.1781, 0.7186, 0.4124], ["O", "2i", 0.2089, 0.4535, 0.3466], ["O", "2i", 0.4235, 0.698, 0.6036], ["Cl", "2i", 0.1177, 0.1211, 0.1663], ["Cl", "2i", 0.2948, 0.7389, 0.9832]], "relaxed_in": "r²SCAN+rVV10", "starting_structure": "a measured one from the Crystallography Open Database"}, "values": {"refractive_index_at_long_wavelengths": 1.79, "electronic_permittivity": 3.19, "refractive_index_at_589_nm": 1.84, "refractive_index_at_589_nm_by_polarisation": {"at 44° from c": 1.61, "at 31° from a": 1.94, "at 18° from b": 1.96}, "birefringence_at_long_wavelengths": 0.313, "birefringence_at_589_nm": 0.344, "abbe_number": 16, "onset_of_direct_absorption_at_1_per_μm_eV": 3.13, "onset_above_band_gap_eV": 0.05, "onset_of_direct_absorption_at_10_per_μm_eV": 3.31, "direct_absorption_at_589_nm_per_μm": 0, "efficiency_of_an_ideal_solar_cell_0.5_μm_thick_by_direct_absorption_percent": 2.9}, "ground_state": {"method": "r²SCAN+rVV10", "program": "dft", "energy_above_hull_meV_per_atom": 150, "magnetic_order": "none"}, "notes_on_the_results": {"notes": ["Every transition is moved up by 1.14 eV, which makes the least direct gap 3.10 eV, as in HSE06. The band gap in HSE06 is 3.07 eV, and without phonons nothing is absorbed between the two.", "The transition across r²SCAN+rVV10's least direct gap, at the zone-boundary point k = (0, 0.5, −0.5), is weak: its Kane energy 2|p|²/m is 0.04 eV, as a mean over polarisations. The first transition at that point whose mean Kane energy is 1 eV or more lies 3.05 eV higher.", "Some polarisation reaches 1 per μm at 3.10 eV, and at 3.41 eV all of them do, a spread of 0.31 eV. The first polarisation lies at 16° from b and the last at 32° from a, 82° apart.", "Up to 10 eV, the mean ε₂, smoothed by 0.1 eV, has 6 peaks, of which the lowest in energy and the most prominent are 0.93 at 3.4 eV, 4.5 at 6.0 eV, 2.8 at 6.8 eV and 2.5 at 8.9 eV.", "Sunlight (AM1.5G) offers 1.5 mA/cm² above the band gap of 3.07 eV, of which a film 500 nm thick on a mirror, with no reflection at its front, absorbs 1.2. With only the radiative loss of a perfect absorber with that gap, a film's efficiency would be 2.9%.", "Spin–orbit coupling, which is left out, narrows the band gap by 0.07 eV, and may move the onsets by as much.", "The remaining notes are on the crystal's structure and ground state.", "Its volume ends 5% smaller than in the measured structure from which it began. The calculation leaves out thermal and zero-point expansion.", "In our tests on crystals of molecules, so narrow a gap in r²SCAN+rVV10 was typically 25 to 40% narrower than HSE06's."]}, "run_times": {"this_property": ["HSE06 single point with band energies (41 atoms, 24 k-points, bands at 5 k-points): 17 s on 32 vCPUs (AMD EPYC).", "r²SCAN+rVV10 single point with independent-particle optics (41 atoms, 48 k-points, 187 bands, k·p interpolation between the k-points): 57 s on 16 vCPUs (Intel Xeon).", "r²SCAN+rVV10 single point with independent-particle optics (41 atoms, 48 k-points, 1 k-point for the optics, 60 empty bands): 27 s on 16 vCPUs (AMD EPYC).", "Together these used 31 vCPU-minutes."]}}